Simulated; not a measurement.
{"material": "amorphous SiO₂/largely crystalline HfO₂ with an oxide layer of 75% Y and 25% P", "family": "dipole layers between amorphous silica and largely crystalline hafnia", "design": {"dopant": "P", "codopant": "Y", "share": 75}, "added_cations_1e14_per_cm2": {"P": 1.81, "Y": 5.44}, "method": "Learned potentials made this structure. NEP89 quenched the two films, and PET-MAD relaxed them, and then, with every mass set to 25 u, melted the middle of the stack at 5000 K, held it at 3200 K for 4.5 ps, cooled it to 1400 K in 9 ps and then to 100 K, and relaxed it. r²SCAN at 500 eV (PAW, Γ point, dipole correction) then relaxed it for up to 12 steps, towards 0.12 eV/Å. Atoms tagged 0 stayed where the potentials put them, and those tagged 2 moved as one body. The undoped stacks' and crystalline oxides' values were calculated beforehand in the DFT code, with the same PAW files. A threshold shift is the vacuum step of a blank, which is the same stack with a layer of HfO₂, less this stack's. In trials with P alone, no chain of bonds joined the silica to the hafnia in 3 of 16 cells. The shift of such a cell is that of two separate faces with the oxide between them, and not of a bonded gate stack.", "check_against_measurements": "This method missed its check: for six elements, differences between mean shifts were 0.32 V off, where 0.25 was allowed and predicting no change gives 0.44. That supports a large change's direction, and not its size. The other quantities are unchecked. No measured shift was compared for P. Measured with Y alone, in other stacks: −0.14 V for 0.1 nm of its oxide, and −0.22 V for 0.7 nm (Zheng et al., IEEE Transactions on Electron Devices, 2022).", "limits": "There is no silicon channel, gate metal or fixed charge, and the layer was put at the interface by hand. The potentials have no explicit long-range electrostatics. PET-MAD's energies favour large dipoles more than r²SCAN's do, so it probably exaggerates differences between layers. The slab's free faces can set its gap. The melt's height is fixed by an assumed volume for each oxide, which the added thickness mostly repeats.", "note": "This is one small glass. Its step scatters from glass to glass by 0.6 to 1.2 V, depending on the layer, so only the mean of many is a prediction. A state's shares are as the DFT code divides it among the atoms, and another division would give other shares.", "zero_of_the_shifts": "The blank only adds HfO₂ to HfO₂, which should shift nothing, yet its vacuum step lies 0.26 ± 0.05 V from that of the stack with no layer, for an unknown cause. So the zero of these shifts is unsure by about that much, and those from the blank were mostly more negative than the measured ones.", "threshold_shift_of_all_cells_V": {"mean": -0.339, "standard_error": 0.076, "cells": 128, "mean_from_the_stack_with_no_layer": -0.074}, "r2SCAN": {"vacuum_step_hafnia_less_silica_eV": -2.127, "slab_gap_eV": 3.709, "highest_filled_state_shares": {"O": 0.95, "Si": 0.01, "Hf": 0.01, "P": 0.0, "Y": 0.03}, "lowest_empty_state_shares": {"O": 0.42, "Si": 0.0, "Hf": 0.55, "P": 0.03, "Y": 0.0}, "threshold_shift_V": 1.158, "largest_force_left_eV_per_angstrom": 0.112, "dopants": {"P": {"effective_coordination_number": 3.99, "oxygen_bond_angstrom": 1.57, "share_of_its_oxygens_on_Si": 0.12, "share_of_its_oxygens_on_Hf": 0.75}, "Y": {"effective_coordination_number": 5.29, "oxygen_bond_angstrom": 2.258, "share_of_its_oxygens_on_Si": 0.25, "share_of_its_oxygens_on_Hf": 0.75}}, "Si_O_Si_bridges": 44, "oxygens_on_one_Si": 8, "O_O_bonds": 0}, "structure_from_the_learned_potentials": {"cell_angstrom": [10.5, 10.5, 30.0], "elements": "O O O Si O O Si O O Si Si Si O O Si Si O Si O Si O Si Si Si O O Si O Si O O O Si Si O O Si O O Si O O Si O O O O O O O O O O Si O Si Si O O Si O O O O O O O O Si O O O O Hf Hf O O O O O O O O Hf Hf O O Hf O O O Hf O O O O Hf Hf O O O O Hf O Hf O O O Hf O Hf Hf O O O O O Hf Hf Hf O O O Hf Hf O O Hf O Hf O O O Hf O Hf O O O O Hf O Hf O O O P P O Y O O O O Y O O Y Y O O O Y Y O O", "tags": "0110111100111100010000100000110111010111101111010000110011100111100010102121122122212112121111111122221112222122121112211221221112222211211222111111111111111111111111", "positions_angstrom": [[9.99, 1.163, 5.561], [6.73, 1.547, 11.079], [4.02, 5.481, 13.052], [6.334, 0.602, 7.35], [10.113, 8.3, 9.508], [3.999, 7.473, 11.392], [0.794, 3.788, 13.442], [0.544, 9.127, 11.611], [8.33, 4.993, 8.053], [7.31, 4.896, 9.317], [10.447, 1.71, 9.448], [4.491, 8.484, 10.168], [8.549, 10.043, 10.928], [0.285, 2.909, 10.462], [10.016, 8.405, 7.941], [2.273, 7.023, 7.171], [2.165, 5.665, 6.272], [6.988, 7.4, 11.222], [5.89, 4.426, 8.637], [10.462, 2.546, 6.35], [2.137, 4.033, 8.342], [7.879, 7.685, 6.127], [3.546, 4.23, 12.108], [8.198, 4.75, 6.436], [9.816, 9.944, 7.44], [5.176, 10.099, 6.798], [4.969, 8.501, 7.02], [7.59, 0.715, 6.332], [5.93, 2.144, 12.395], [6.873, 6.297, 10.03], [8.616, 7.689, 7.565], [4.807, 3.22, 11.894], [10.031, 4.308, 10.786], [9.589, 8.798, 10.945], [2.608, 6.528, 8.696], [8.418, 4.3, 10.419], [9.007, 10.452, 6.115], [2.281, 3.516, 12.803], [3.055, 4.81, 10.674], [7.678, 0.633, 10.106], [2.439, 0.214, 12.266], [3.49, 7.952, 6.576], [0.79, 5.952, 15.765], [8.572, 7.664, 11.549], [8.845, 1.569, 9.555], [5.368, 0.939, 13.236], [8.546, 9.016, 5.364], [0.217, 2.467, 14.104], [6.987, 0.029, 8.715], [0.841, 7.789, 7.22], [8.214, 6.169, 5.593], [1.482, 3.083, 5.989], [6.051, 8.716, 10.794], [4.66, 6.948, 12.814], [6.249, 7.796, 6.282], [5.566, 3.624, 7.238], [2.05, 5.192, 9.48], [7.821, 4.515, 15.368], [0.966, 0.502, 9.864], [2.477, 4.132, 6.757], [10.492, 2.224, 7.932], [10.262, 4.493, 12.373], [6.278, 6.829, 12.574], [3.129, 9.44, 10.117], [10.046, 5.424, 16.784], [5.664, 2.043, 7.55], [4.088, 3.887, 6.61], [4.992, 8.235, 8.609], [1.793, 10.073, 10.968], [6.736, 4.058, 6.189], [0.496, 5.387, 9.98], [9.41, 3.754, 6.006], [3.593, 0.391, 22.623], [6.16, 2.162, 19.24], [2.181, 5.648, 23.108], [3.298, 9.038, 17.507], [10.168, 5.786, 20.507], [8.802, 2.149, 24.587], [8.804, 9.145, 24.588], [10.125, 4.024, 18.78], [1.066, 0.398, 22.822], [6.317, 3.899, 22.823], [0.744, 9.149, 24.634], [8.876, 3.722, 17.025], [10.097, 0.397, 24.214], [7.468, 5.437, 20.947], [0.026, 7.525, 18.532], [2.182, 9.148, 23.108], [5.043, 0.27, 19.153], [8.802, 5.649, 24.59], [7.597, 3.844, 18.675], [3.676, 0.64, 17.139], [7.696, 0.78, 18.603], [2.285, 4.183, 19.081], [9.993, 2.04, 20.378], [5.083, 4.239, 19.35], [0.836, 5.658, 18.674], [8.914, 3.936, 20.458], [8.845, 7.392, 22.63], [3.552, 9.146, 24.581], [8.845, 0.393, 22.631], [0.743, 2.149, 24.635], [1.551, 9.023, 18.601], [2.427, 7.134, 19.288], [6.282, 5.995, 19.231], [6.318, 0.4, 22.822], [3.592, 3.895, 22.624], [1.064, 3.898, 22.82], [4.845, 7.398, 24.209], [1.05, 4.953, 14.556], [7.433, 9.149, 23.115], [2.18, 2.149, 23.107], [10.246, 9.464, 20.109], [5.991, 2.148, 24.636], [10.078, 2.199, 16.993], [7.543, 2.2, 20.938], [2.364, 2.158, 20.942], [4.845, 0.397, 24.208], [10.097, 3.897, 24.214], [7.178, 0.209, 16.625], [8.846, 10.28, 15.677], [1.067, 7.397, 22.821], [6.318, 7.399, 22.824], [3.564, 3.812, 20.585], [4.845, 3.898, 24.208], [5.992, 5.647, 24.636], [7.904, 7.128, 18.922], [3.685, 0.496, 20.52], [5.112, 2.214, 17.545], [7.432, 2.149, 23.114], [3.55, 2.146, 24.578], [3.552, 5.649, 24.579], [0.745, 5.647, 24.634], [10.097, 7.397, 24.213], [7.808, 9.149, 21.007], [9.166, 7.634, 20.366], [3.594, 7.394, 22.623], [4.827, 2.173, 20.78], [2.564, 2.37, 17.119], [8.842, 3.896, 22.631], [7.432, 5.649, 23.116], [5.992, 9.15, 24.635], [8.798, 0.407, 20.435], [7.068, 8.713, 16.813], [4.41, 7.944, 14.102], [7.357, 2.273, 15.914], [6.787, 3.429, 14.987], [3.34, 7.264, 20.582], [0.343, 7.441, 15.421], [0.376, 0.837, 15.468], [6.918, 3.018, 13.478], [5.231, 10.378, 15.987], [0.435, 9.814, 17.244], [2.579, 0.32, 15.442], [9.337, 8.286, 16.71], [2.86, 5.814, 21.108], [5.321, 6.146, 17.479], [3.802, 10.199, 13.8], [1.04, 2.266, 18.748], [2.323, 0.41, 19.022], [5.365, 3.826, 15.327], [4.824, 7.154, 20.219], [5.0, 8.077, 16.415], [3.972, 4.137, 17.105], [2.024, 5.751, 16.855], [2.885, 8.823, 20.853]]}, "structure_after_r2SCAN": {"cell_angstrom": [10.5, 10.5, 30.0], "elements": "O O O Si O O Si O O Si Si Si O O Si Si O Si O Si O Si Si Si O O Si O Si O O O Si Si O O Si O O Si O O Si O O O O O O O O O O Si O Si Si O O Si O O O O O O O O Si O O O O Hf Hf O O O O O O O O Hf Hf O O Hf O O O Hf O O O O Hf Hf O O O O Hf O Hf O O O Hf O Hf Hf O O O O O Hf Hf Hf O O O Hf Hf O O Hf O Hf O O O Hf O Hf O O O O Hf O Hf O O O P P O Y O O O O Y O O Y Y O O O Y Y O O", "tags": "0110111100111100010000100000110111010111101111010000110011100111100010102121122122212112121111111122221112222122121112211221221112222211211222111111111111111111111111", "positions_angstrom": [[9.99, 1.163, 5.561], [6.679, 1.494, 10.965], [3.97, 5.305, 12.977], [6.334, 0.602, 7.35], [10.09, 8.273, 9.513], [3.973, 7.275, 11.247], [0.759, 3.568, 13.268], [0.493, 9.112, 11.617], [8.33, 4.993, 8.053], [7.31, 4.896, 9.317], [10.452, 1.693, 9.432], [4.458, 8.409, 10.149], [8.511, 10.003, 10.918], [0.29, 2.9, 10.434], [10.016, 8.405, 7.941], [2.273, 7.023, 7.171], [2.165, 5.665, 6.272], [6.945, 7.362, 11.225], [5.89, 4.426, 8.637], [10.462, 2.546, 6.35], [2.137, 4.033, 8.342], [7.879, 7.685, 6.127], [3.476, 4.082, 12.005], [8.198, 4.75, 6.436], [9.816, 9.944, 7.44], [5.176, 10.099, 6.798], [4.969, 8.501, 7.02], [7.59, 0.715, 6.332], [5.85, 2.054, 12.24], [6.875, 6.31, 9.995], [8.616, 7.689, 7.565], [4.726, 3.097, 11.707], [10.012, 4.296, 10.731], [9.546, 8.758, 10.945], [2.608, 6.528, 8.696], [8.396, 4.279, 10.411], [9.007, 10.452, 6.115], [2.248, 3.28, 12.654], [2.974, 4.777, 10.647], [7.687, 0.605, 10.074], [2.338, 0.261, 12.214], [3.49, 7.952, 6.576], [0.698, 5.71, 15.515], [8.522, 7.643, 11.577], [8.859, 1.546, 9.566], [5.316, 0.867, 13.127], [8.546, 9.016, 5.364], [0.065, 2.246, 13.805], [6.987, 0.029, 8.715], [0.841, 7.789, 7.22], [8.214, 6.169, 5.593], [1.482, 3.083, 5.989], [5.977, 8.676, 10.85], [4.584, 6.77, 12.686], [6.249, 7.796, 6.282], [5.566, 3.624, 7.238], [2.006, 5.198, 9.452], [7.683, 4.388, 15.176], [0.946, 0.458, 9.814], [2.477, 4.132, 6.757], [10.492, 2.224, 7.932], [10.277, 4.472, 12.313], [6.217, 6.704, 12.53], [3.102, 9.368, 10.172], [9.972, 5.1, 16.5], [5.664, 2.043, 7.55], [4.088, 3.887, 6.61], [4.992, 8.235, 8.609], [1.741, 10.047, 10.94], [6.736, 4.058, 6.189], [0.441, 5.388, 9.91], [9.41, 3.754, 6.006], [3.407, 0.097, 22.269], [5.959, 1.883, 18.891], [1.995, 5.354, 22.754], [3.094, 8.77, 17.189], [9.942, 5.524, 20.177], [8.616, 1.855, 24.234], [8.617, 8.851, 24.235], [9.921, 3.736, 18.482], [0.88, 0.104, 22.469], [6.131, 3.606, 22.469], [0.558, 8.855, 24.281], [8.759, 3.43, 16.731], [9.911, 0.104, 23.861], [7.252, 5.149, 20.612], [-0.23, 7.257, 18.18], [1.996, 8.854, 22.754], [4.789, -0.004, 18.774], [8.616, 5.356, 24.236], [7.402, 3.568, 18.356], [3.512, 0.394, 16.87], [7.5, 0.512, 18.261], [2.048, 3.941, 18.796], [9.778, 1.753, 20.053], [4.872, 3.925, 18.974], [0.63, 5.399, 18.378], [8.698, 3.639, 20.122], [8.659, 7.098, 22.277], [3.366, 8.852, 24.227], [8.659, 0.1, 22.278], [0.557, 1.855, 24.282], [1.317, 8.741, 18.202], [2.159, 6.9, 19.047], [6.097, 5.674, 18.882], [6.132, 0.106, 22.469], [3.406, 3.601, 22.271], [0.878, 3.604, 22.466], [4.659, 7.104, 23.856], [1.133, 4.598, 14.471], [7.247, 8.855, 22.762], [1.994, 1.855, 22.754], [10.029, 9.208, 19.725], [5.805, 1.854, 24.282], [9.959, 1.898, 16.671], [7.329, 1.913, 20.599], [2.158, 1.87, 20.593], [4.658, 0.103, 23.854], [9.911, 3.604, 23.86], [6.97, -0.019, 16.279], [8.611, 10.03, 15.309], [0.881, 7.103, 22.468], [6.132, 7.106, 22.471], [3.363, 3.519, 20.233], [4.659, 3.604, 23.855], [5.806, 5.354, 24.283], [7.684, 6.826, 18.555], [3.45, 0.194, 20.172], [5.051, 1.914, 17.136], [7.246, 1.855, 22.761], [3.364, 1.852, 24.225], [3.366, 5.355, 24.226], [0.559, 5.353, 24.281], [9.911, 7.103, 23.86], [7.605, 8.863, 20.652], [8.948, 7.356, 19.979], [3.408, 7.1, 22.27], [4.612, 1.872, 20.416], [2.492, 2.149, 16.952], [8.656, 3.602, 22.278], [7.246, 5.355, 22.763], [5.806, 8.856, 24.282], [8.594, 0.122, 20.075], [6.874, 8.502, 16.531], [4.258, 7.791, 13.923], [7.283, 2.098, 15.603], [6.693, 3.29, 14.739], [3.159, 6.994, 20.274], [0.143, 7.119, 15.05], [0.175, 0.538, 15.073], [6.875, 2.957, 13.231], [5.026, 10.109, 15.67], [0.23, 9.477, 16.804], [2.396, 0.137, 15.198], [9.108, 8.013, 16.297], [2.714, 5.517, 20.773], [5.15, 5.857, 17.143], [3.75, 10.073, 13.627], [0.859, 2.004, 18.452], [2.061, 0.103, 18.696], [5.253, 3.619, 15.041], [4.622, 6.86, 19.844], [4.805, 7.815, 16.161], [3.84, 3.895, 16.77], [1.9, 5.667, 16.646], [2.761, 8.573, 20.557]]}, "run_times": ["melt and quench of 2 cells with the learned potential PET-MAD, 64 runs (166 atoms): 2,109 to 5,119 s each on 4 vCPUs (AMD EPYC, Intel Xeon).", "r²SCAN relaxation, 128 runs (166 atoms): 110 to 1,414 s each on 16 vCPUs (AMD EPYC, Intel Xeon).", "HSE06 single point, 4 runs (166 atoms): 738 to 1,141 s each on 16 vCPUs (Intel Xeon)."]}